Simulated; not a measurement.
{"formula": "P2Se", "space_group": "C2/m", "property": "Bader charges", "method": {"name": "r²SCAN+rVV10, with Bader's analysis of the density", "program": "our DFT code", "known_error": "In our tests on over 100 crystals, our DFT code's and VASP's mean charges of an element differed by 0.01 e in the median, and by about 0.3 e at most, in perchlorates, where our DFT code's match a calculation with all the electrons."}, "notes": ["Sites are numbered by element in the order of the structure's list, and are given only where an element's atoms differ by 0.05 e or more.", "A Bader charge is not an oxidation state: in a salt it's usually smaller, and in an alloy it also counts how the atoms share the space.", "Our own script averages the atoms' charges, and gives any maximum of the density on a bond between two like atoms of a non-metal or metalloid to those atoms."], "caution": "The crystal's structure or ground state is in some doubt; see the notes after the results.", "values": {"mean_charges_e": {"P": 0.12, "Se": -0.25}, "charges_of_unlike_sites_e": {"P1": 0.28, "P2": -0.03}, "mean_basin_volumes_Å3": {"P": 21.8, "Se": 32.7}}, "structure": {"cell": {"a": 10.703, "b": 3.313, "c": 8.697, "beta": 95.6}, "sites": [["P", "4i", 0.0939, 0, 0.1853], ["P", "4i", 0.2795, 0, 0.0848], ["Se", "4i", 0.3602, 0, 0.6351]], "relaxed_in": "r²SCAN+rVV10", "starting_structure": "a calculated one from the Alexandria database"}, "ground_state": {"method": "r²SCAN+rVV10", "program": "our DFT code", "energy_above_hull_meV_per_atom": 91, "magnetic_order": "none"}, "notes_on_the_results": {"notes": ["The remaining notes are on the crystal's structure and ground state.", "The crystal's relaxation began in space group P-1 with 6 atoms in the primitive cell, and ended within 0.03 Å of the higher symmetry of space group C2/m.", "At its size, the gap in r²SCAN+rVV10 is typically 20 to 40% too narrow, by our tests, and can be under half the real one."]}, "run_times": {"this_property": ["Our DFT code, r²SCAN+rVV10 single point with Bader charges (6 atoms, 264 k-points): 13 s on 16 vCPUs (Intel Xeon)."]}}